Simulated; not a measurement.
{"formula": "CaPdAl11", "space_group": "C2/m", "property": "relaxed structure and formation energy", "method": {"name": "r²SCAN", "program": "dft", "known_error": "On alloys and other crystals with few anions or none in our tests, it missed measured formation enthalpies by 0.05 eV per atom and volumes by 1.5% on average. Its competing phases and elements may have used any of our builds. Put on one zero, their energies agreed within 0.13 meV per atom in nine of ten, but about one magnetic run in fifty ended in another state."}, "notes": ["A learned potential took the relaxation's first steps, and DFT finished it. No distortion of lower symmetry was looked for, except any that an order of spins or orbitals brings, so the crystal may be unstable against one.", "The hull is built from a list of measured and predicted phases of these elements, in the same method. Most of those were relaxed by a learned potential and then loosely by DFT, which in a few left the potential's cell as it was.", "In our tests the cohesive energies of 22 transition metals missed by 0.4 eV per atom on average, and a compound carries its elements' errors in proportion.", "The states at the Fermi level are averaged over about 0.1 eV.", "A label such as Al1 counts that element's sites, in the structure's order.", "The formation energy is relative to fcc Ca, fcc Pd (ferromagnetic in r²SCAN, unlike the real metal; the moments lower that metal by about 10 meV per Pd atom) and fcc Al.", "Our list of phases has no other structure of this formula, so none was compared."], "values": {"formation_energy_eV_per_atom": -0.205, "energy_above_hull_meV_per_atom": 59, "cohesive_energy_eV_per_atom": 3.72, "band_gap_eV": 0.0, "states_at_fermi_level_per_eV_per_atom": 0.36, "unenhanced_sommerfeld_coefficient_mJ_per_K2_per_mol_of_atoms": 0.85, "density_g_per_cm3": 3.29, "volume_Å3_per_atom": 17.22, "magnetic_order": "none", "dimensions_of_bonding": 3, "is_polar": false, "nearest_neighbours_Å": {"Al–Al": 2.6, "Pd–Al": 2.6, "Ca–Al": 3.3}, "neighbours": {"Ca": "18 Al at 3.30 to 3.59 Å and 2 Pd at 3.64 Å", "Pd": "10 Al (2 at 2.60, 4 at 2.64 and 4 at 2.81 Å) and 2 Ca at 3.64 Å [icosahedron]", "Al1": "2 Pd at 2.60 Å, 8 Al (4 at 2.68 and 4 at 2.77 Å) and 2 Ca at 3.59 Å [icosahedron]", "Al2": "10 Al at 2.60 to 2.89 Å and 2 Ca at 3.45 Å [icosahedron]", "Al3": "1 Pd at 2.64 Å, 9 Al at 2.68 to 3.05 Å and 2 Ca at 3.32 and 3.33 Å [distorted icosahedron]", "Al4": "12 Al at 2.70 to 3.31 Å, 1 Pd at 2.81 Å and 1 Ca at 3.30 Å"}, "lowest_mixture_of_other_formulas": [{"formula": "Al", "share_of_atoms": 0.564}, {"formula": "Ca2Pd3Al9", "space_group": "Cmcm", "share_of_atoms": 0.359, "formation_energy_eV_per_atom": -0.659, "structure_is_by_analogy": true}, {"formula": "CaAl2", "space_group": "Fd-3m", "share_of_atoms": 0.077, "formation_energy_eV_per_atom": -0.363, "structure_is_from": "the Materials Project"}], "energy_above_that_mixture_meV_per_atom": 59}, "structure": {"cell": {"a": 5.196, "b": 12.772, "c": 7.188, "beta": 110.18}, "sites": [["Ca", "2a", 0, 0, 0], ["Pd", "2d", 0, 0.5, 0.5], ["Al", "2c", 0, 0, 0.5], ["Al", "4e", 0.25, 0.25, 0], ["Al", "8j", 0.1096, 0.3902, 0.2259], ["Al", "8j", 0.1736, 0.1773, 0.3553]], "relaxed_in": "r²SCAN", "before_relaxation": {"source": "a calculated one from the Alexandria database", "space_group": "C2/m", "cell": {"a": 5.206, "b": 12.804, "c": 7.283, "beta": 108.43}, "sites": [["Ca", "2a", 0, 0, 0], ["Pd", "2d", 0, 0.5, 0.5], ["Al", "2c", 0, 0, 0.5], ["Al", "4e", 0.25, 0.25, 0], ["Al", "8j", 0.11, 0.3911, 0.2252], ["Al", "8j", 0.1726, 0.1769, 0.3561]]}}, "notes_on_the_results": {"notes": ["No moments survive from a start with parallel spins."]}, "run_times": {"relaxation_and_ground_state": ["The learned potential PET-MAD, first guess at the structure, which DFT may not use (13 atoms): 12 s on 4 vCPUs (AMD EPYC).", "r²SCAN single point, 2 runs (13 atoms): 9 s (160 k-points, light settings) and 14 s (48 k-points, spin-polarised) on 4 vCPUs (AMD EPYC).", "r²SCAN single point, 2 runs (13 atoms): 8 s (160 k-points, spin-polarised, light settings) and 10 s (450 k-points) on 16 vCPUs (AMD EPYC).", "r²SCAN relaxation, 2 runs (13 atoms): 11 s (192 k-points, 6 steps) and 25 s (450 k-points, 7 steps) on 16 vCPUs (AMD EPYC).", "r²SCAN single point with band energies (13 atoms, 240 k-points, bands at 330 k-points): 12 s on 16 vCPUs (AMD EPYC).", "Together these used 20 vCPU-minutes."]}}